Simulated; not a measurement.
{"formula": "K4Np3MoO12", "space_group": "C2/m", "property": "electric field gradients and quadrupole couplings", "method": {"name": "r²SCAN+U (U = 1 eV on Np and 2.7 eV on Mo)", "program": "dft", "known_error": "In our tests on 74 crystals, none a known magnet or with a U, 83 quadrupole couplings lay typically 10% from the measured ones, but small ones can be far off, and in four salts with nearly degenerate d orbitals Fe's Mössbauer splittings were mostly 1.6 to 3 times too large."}, "notes": ["The gradients are for atoms at rest. Vzz is the tensor's principal value of largest size. A coupling is the size of eQVzz/h, for the isotope's tabulated quadrupole moment Q (Stone, IAEA, INDC(NDS)-0833, 2021). A site's number counts its element's sites in the structure's order.", "Spin–orbit coupling is left out, which can move the gradients at and beside Np. In our tests it moved some heavy elements' by next to nothing, and Bi's in Bi₂Se₃ by over half.", "The gradients are those of the magnetic state, whose order, uneven filling of the orbitals or slight distortion can give a site a gradient or an asymmetry that the structure's symmetry forbids. Where it makes a site's atoms differ, the largest is given. An NQR line leaves out the hyperfine field of that order, which would split it.", "The remaining notes are on the crystal's structure and ground state.", "The ground state's moments on neptunium are the spins alone, without the orbital moments that spin–orbit coupling brings. The real moments on neptunium, and their order, may be quite different, or they may vanish.", "The gap in r²SCAN+U may be too narrow, but a U on Mo or W can also open a gap in a crystal that is really a metal.", "r²SCAN+U can choose the wrong magnetic order, or give one to a crystal that really has none.", "With a U, an order of the d orbitals can distort a crystal far more than it really does."], "caution": "Some of these results are doubtful; see the notes after them.", "values": {"sites": {"K1": {"Vzz_1e21_V_per_m2": 0.68, "asymmetry": 0.45, "isotope": "39K", "quadrupole_coupling_size_MHz": 0.997, "highest_NQR_line_MHz": 0.515}, "K2": {"Vzz_1e21_V_per_m2": -0.58, "asymmetry": 0.72, "Vzz_axis": "at 76° to its shortest bond (to O)", "isotope": "39K", "quadrupole_coupling_size_MHz": 0.843, "highest_NQR_line_MHz": 0.457}, "Np1": {"Vzz_1e21_V_per_m2": null}, "Np2": {"Vzz_1e21_V_per_m2": null}, "Np3": {"Vzz_1e21_V_per_m2": null}, "Mo": {"Vzz_1e21_V_per_m2": 1.4, "asymmetry": 0.7, "isotope": "95Mo", "quadrupole_coupling_size_MHz": 0.744, "highest_NQR_line_MHz": 0.207}, "O1": {"Vzz_1e21_V_per_m2": 3.26, "asymmetry": 0.22, "isotope": "17O", "quadrupole_coupling_size_MHz": 2.02, "highest_NQR_line_MHz": 0.6}, "O2": {"Vzz_1e21_V_per_m2": 5.17, "asymmetry": 0.12, "isotope": "17O", "quadrupole_coupling_size_MHz": 3.2, "highest_NQR_line_MHz": 0.957}, "O3": {"Vzz_1e21_V_per_m2": 3.92, "asymmetry": 0.04, "isotope": "17O", "quadrupole_coupling_size_MHz": 2.42, "highest_NQR_line_MHz": 0.727}, "O4": {"Vzz_1e21_V_per_m2": 3.38, "asymmetry": 0.09, "isotope": "17O", "quadrupole_coupling_size_MHz": 2.09, "highest_NQR_line_MHz": 0.626}, "O5": {"Vzz_1e21_V_per_m2": 4.87, "asymmetry": 0.22, "isotope": "17O", "quadrupole_coupling_size_MHz": 3.01, "highest_NQR_line_MHz": 0.895}, "O6": {"Vzz_1e21_V_per_m2": 4.06, "asymmetry": 0.1, "isotope": "17O", "quadrupole_coupling_size_MHz": 2.52, "highest_NQR_line_MHz": 0.753}}}, "structure": {"cell": {"a": 11.863, "b": 8.43, "c": 8.394, "beta": 134.79}, "sites": [["K", "4e", 0.25, 0.25, 0], ["K", "4f", 0.25, 0.25, 0.5], ["Np", "2a", 0, 0, 0], ["Np", "2b", 0, 0.5, 0], ["Np", "2c", 0, 0, 0.5], ["Mo", "2d", 0, 0.5, 0.5], ["O", "4g", 0, 0.2396, 0], ["O", "4h", 0, 0.243, 0.5], ["O", "4i", 0.0065, 0, 0.7552], ["O", "4i", 0.2418, 0, 0.7335], ["O", "4i", 0.2437, 0, 0.2476], ["O", "4i", 0.4969, 0, 0.2382]], "relaxed_in": "r²SCAN+U (U = 1 eV on Np and 2.7 eV on Mo)", "starting_structure": "a calculated one from the Alexandria database"}, "ground_state": {"method": "r²SCAN+U", "program": "dft", "energy_above_hull_meV_per_atom": 123, "magnetic_order": "ferrimagnetic"}, "notes_on_the_results": {"notes": ["In 10²¹ V/m², Vzz comes out as −3.61 (asymmetry 0.63) at Np1, +4.61 (asymmetry 0.65) at Np2 and −3.85 (asymmetry 0.77) at Np3. That isn't given as a value, since the f shell may be partly filled, and this calculation can't be relied on for which of its orbitals are filled.", "The remaining notes are on the crystal's structure and ground state.", "The crystal's relaxation began in space group Im-3m with 20 atoms in the primitive cell, and didn't keep that symmetry.", "The electrons with a U may settle in several states, and this is the lowest that a search found in this cell."]}, "run_times": {"this_property": ["r²SCAN+U single point with electric field gradients (20 atoms, 180 k-points, spin-polarised): 98 s on 16 vCPUs (Intel Xeon)."]}}